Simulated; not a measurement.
{"material": "amorphous Si₇₁Na₁₉Al₁₀ oxide", "nominal_atomic_percent": {"Al": 3.75, "Na": 7.13, "O": 62.48, "Si": 26.64}, "how_its_cells_were_made": "The learned potential PET-MAD-S 1.6 cooled 6 melts of about 100 atoms (starting temperature 4000 to 4500 K) at 88 to 99 K/ps, with its pressure corrected to DFT's, to 45% of their starting temperature, and then to 300 K in a few ps. VASP, in r²SCAN+rVV10 without spin, then relaxed each glass's atoms and volume at 0 K. Springs kept the hot anions from pairing. So fast a quench leaves more disorder than a real glass has, and the composition may really crystallise or unmix.", "cells": 6, "density": {"method": "The volume that VASP's r²SCAN+rVV10 gave after the learned potential's quench.", "known_error": "It was 4% from the measured density (root mean square) in 45 oxide glasses and dense films.", "caution": "Some of these results are doubtful; see the notes after them.", "g_per_cm3": 2.27, "notes_on_the_results": {"caution": ["In cell 4, 14% of the volume lies over 2.2 Å from any atom, where another cell of this glass has 2%. Such holes can put the density, the conductivity and the dielectric constants far under a dense film's."]}}, "thermal_conductivity": {"method": "Calculated by the harmonic theory of Allen and Feldman, in r²SCAN+rVV10 without spin, by our plane-wave PAW DFT code. That relaxed each cell's atoms again at its volume, to 0.003 eV/Å, and found its force constants by perturbation theory, at 500 eV and Γ. They were interpolated to 4×4×4 wavevectors, with the long-ranged forces of the Born charges. A mode's diffusivity sums its couplings to the others by the heat flux, and we gave that sum's delta function a Gaussian's standard deviation of 1.4 to 1.5 meV, which is four spacings of the lower half of the modes. The modes have Bose–Einstein statistics, and the structure is frozen at every temperature. Anharmonicity, the long free paths of sound waves, any electrons' heat and a film's interfaces are left out.", "known_error": "It usually reads low, and it failed its check on films. For about 55 bulk oxide glasses at room temperature, it gave a median 0.8 of the measured value, and 0.65 to 1.1 for eight in ten. About a quarter of those were measured as diffusivities, which we multiplied by our own heat capacities. For 19 oxide and nitride films the median was 0.8 too, but that range was 0.5 to 1.6, and it predicted the changes between one laboratory's films no better than assuming none. In–Zn and In–Ga–Zn oxides read 0.45 to 0.75, and no oxide of Hf or Zr could be checked. Other temperatures are nearly unchecked, and the cold values can be much lower still, as Si₃N₄'s was at 100 K.", "numerical_tests": "In tests on three to fourteen oxide cells each, other k-points, a higher cutoff or HSE06 moved the value at 300 K by under 2%. Twice the atoms moved Al₂O₃'s by 2%, and SiO₂'s by −1 ± 8%. VASP's force constants, with our own sum, agreed within 3% in two cells.", "at_300_k_w_per_m_k": 0.824, "its_standard_error_over_the_cells": 0.06, "by_cell_at_300_k_w_per_m_k": {"1": 0.716, "2": 0.827, "3": 0.884, "4": 0.625, "5": 1.01, "6": 0.883}, "thermal_diffusivity_at_300_k_mm2_per_s": 0.468, "by_temperature_w_per_m_k": {"100 K": 0.418, "150 K": 0.576, "200 K": 0.685, "250 K": 0.764, "300 K": 0.824, "400 K": 0.905, "500 K": 0.956, "600 K": 0.99}}, "minimum_thermal_conductivity": {"method": "Cahill and Pohl's formula, for comparison, with the speeds of sound from Voigt's averages of VASP's r²SCAN+rVV10 elastic constants. For those a learned potential proposed how the ions follow a strain.", "known_error": "For about 75 oxides and nitrides, the value at 300 K was a median 1.0 times the measured one, and 0.7 to 1.6 for eight in ten. Such cells' Young's moduli average about a fifth under the measured ones, so the speeds are probably a tenth low.", "longitudinal_and_transverse_speeds_km_per_s": [5.28, 3.21], "at_300_k_w_per_m_k": 0.96, "at_high_temperature_w_per_m_k": 1.1}, "thermodynamics": {"method": "Our harmonic sums over the same r²SCAN+rVV10 modes of our DFT code, at constant volume.", "known_error": "They weren't checked against measurements. They leave out anharmonicity, expansion, the glass transition and the configurational entropy.", "heat_capacity_j_per_g_k": {"100 K": 0.299, "150 K": 0.453, "200 K": 0.579, "250 K": 0.684, "300 K": 0.771, "400 K": 0.903, "500 K": 0.992, "600 K": 1.05}, "vibrational_entropy_at_300_k_j_per_k_and_mole_of_atoms": 15.7, "zero_point_energy_mev_per_atom": 97.1}, "vibrations": {"method": "Our sums over the same harmonic r²SCAN+rVV10 modes and Allen–Feldman diffusivities of our DFT code, with the cells pooled. A participation ratio is 1 where all atoms share a mode's energy equally.", "known_error": "They weren't checked against measurements. In four cells of various glasses, VASP's wavenumbers agreed within about 5 cm⁻¹ (root mean square). So small a cell describes the lowest band poorly, and overstates a localised mode's participation ratio.", "columns": ["per cent of the modes", "their mean diffusivity in mm²/s", "per cent of the conductivity at 300 K", "their mean participation ratio at Γ", "per cent of the infrared intensity at Γ, by the Born charges of every cell"], "by_wavenumber_per_cm": {"0 to 100": [7.5, 0.755, 19.3, 0.28, 0.4], "100 to 200": [13.5, 0.618, 27.4, 0.36, 1.2], "200 to 300": [12.3, 0.525, 19.8, 0.45, 1.6], "300 to 400": [12.9, 0.424, 15.0, 0.47, 4.4], "400 to 500": [11.1, 0.317, 8.5, 0.44, 9.6], "500 to 600": [5.2, 0.234, 2.5, 0.37, 2.4], "600 to 700": [5.4, 0.319, 2.8, 0.34, 4.0], "700 to 800": [7.0, 0.243, 2.2, 0.29, 6.4], "800 to 900": [4.6, 0.125, 0.6, 0.19, 4.9], "900 to 1000": [4.6, 0.077, 0.3, 0.09, 18.5], "1000 to 1100": [8.7, 0.193, 1.0, 0.22, 34.8], "1100 to 1200": [6.0, 0.255, 0.7, 0.19, 9.9], "1200 to 1300": [1.0, 0.147, 0.0, 0.04, 1.9]}}, "dielectric_response": {"method": "Perturbation theory in r²SCAN+rVV10 by our DFT code, on a shifted 2×2×2 mesh, with the ions' part from the harmonic modes at Γ. One soft mode can dominate that part in a cell, so these are medians over every cell.", "known_error": "These weren't themselves checked against measurements. In 356 oxide cells both constants were a median 2% above those of a method in VASP, whose static constant erred by about 25% against measured oxides. That one was 1.6 to 1.8 times too high for five of nine films with much La or Zr, and only 0.4 to 0.6 of the four highest measured constants, those of Nb₂O₅, SrTa₂O₆, LaLuO₃ and a bismuth borate.", "electronic_dielectric_constant": 2.18, "static_dielectric_constant": 4.97, "mean_born_charges_e": {"Al": 2.54, "Na": 1.09, "O": -1.6, "Si": 3.08}}, "run_times": ["r²SCAN+rVV10 relaxation, perturbation theory with a field and Allen–Feldman sums in our DFT code, 6 runs (97 to 103 atoms): 367 to 1,010 s each on 16 vCPUs (AMD EPYC)."]}